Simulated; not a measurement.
{"formula": "Yb2Si2O7", "space_group": "C2/m", "property": "band gap and magnetic moments under pressure", "method": {"name": "r²SCAN, from cells of slightly less and more volume with the shape and atoms relaxed, at 0 K", "program": "dft", "known_error": "In our tests of r²SCAN on nine mostly stiff crystals without moments, the gap's dE/d ln V was on average 1.0 eV from the measured one and its dE/dP 7 meV per GPa, though a soft crystal's error per GPa can be many times that, and those tests say nothing of a magnet's slopes."}, "notes": ["The slopes leave out spin–orbit coupling, which can change them.", "The remaining notes are on the crystal's structure and ground state.", "r²SCAN binds trivalent Yb too weakly, by about 0.6 eV for each Yb atom beyond its usual error, and divalent YbCl₂ by 0.4, in our tests against measurement. It also puts Yb's filled 4f levels too high, which narrows the gap of a compound of divalent Yb or closes it.", "Beside the open 4f shell of trivalent Ce, Eu or Yb, the gap in r²SCAN usually opens at the 4f levels, and was 4 to 8 times too narrow in our tests on five oxides.", "With spin–orbit coupling a gap in r²SCAN is usually too narrow, so it needn't be nearer the real one than the gap without.", "r²SCAN can choose the wrong magnetic order, or give one to a crystal that really has none."], "caution": "Some of these results are doubtful; see the notes after them.", "structure": {"cell": {"a": 6.79, "b": 8.922, "c": 4.702, "beta": 102.25}, "sites": [["Yb", "4g", 0, 0.3084, 0], ["Si", "4i", 0.2182, 0, 0.4094], ["O", "2c", 0, 0, 0.5], ["O", "4i", 0.3836, 0, 0.7147], ["O", "8j", 0.2347, 0.1504, 0.2183]], "relaxed_in": "r²SCAN", "starting_structure": "a measured one from the Crystallography Open Database"}, "values": {"gap_slope_with_pressure_meV_per_GPa": null, "gap_slope_with_log_volume_eV": null, "least_direct_gap_slope_with_log_volume_eV": -1.06, "log_moment_slope_with_log_volume": -0.06, "hydrostatic_bulk_modulus_GPa": 154}, "measured": ["Measured: bulk modulus 141 GPa."], "ground_state": {"method": "r²SCAN", "program": "dft", "energy_above_hull_meV_per_atom": 0, "band_gap_eV": 1.01, "band_gap_with_spin_orbit_eV": 0.68, "magnetic_order": "antiferromagnetic", "kind_of_order_is_decided_in_this_method": false}, "notes_on_the_results": {"notes": ["With 2% less and more volume (steps of 0.02 in ln V), and the shape and atoms relaxed, in the same magnetic order, the pressure changes by +3.18 and −2.98 GPa, which is a bulk modulus of 154 GPa. Each 1% of volume changes a by 0.22%, b by 0.43% and c by 0.38%, and the angles too.", "The r²SCAN gap changes by +14 meV when squeezed and by −24 meV when stretched. Those make no single slope, as the top of the valence bands moves to another k-point when squeezed. The squeezed side alone gives a dE/d ln V of −0.71 eV and the stretched side −1.22, and neither counts as a result.", "The least direct gap changes by +18 meV when squeezed and by −24 meV when stretched, so its dE/d ln V is −1.06 eV and its dE/dP is 6.9 meV per GPa.", "The integral of the spin density's size, which is 0.18 μB per atom, changes by +0.11% when squeezed and by −0.14% when stretched, so d ln m/d ln V is −0.06.", "The remaining notes are on the crystal's structure and ground state.", "The magnetic order is undecided, since the states that were compared may fill their orbitals differently."]}, "run_times": {"this_property": ["r²SCAN relaxation in a fixed cell, 7 runs (22 atoms, 144 k-points, spin-polarised): from 1.9 min (3 steps) to 3.8 min (6 steps) on 16 vCPUs (AMD EPYC), summing to 20 min.", "r²SCAN single point with band energies, 3 runs (22 atoms, 144 k-points, bands at 49 k-points, spin-polarised): 62 to 72 s each on 16 vCPUs (AMD EPYC), summing to 3.3 min.", "Together these used 6.3 vCPU-hours."]}}